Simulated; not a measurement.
{"material": "amorphous Al₀.₅Si₀.₅O₀.₇N₀.₇ on Si", "family": "amorphous insulators on silicon, germanium and other cubic channels", "design": {"channel": "Si", "host": "Al", "guest": "Si", "share": 0.5, "nitrogen": 0.5}, "what": "one periodic stack of amorphous Al₀.₅Si₀.₅O₀.₇N₀.₇ and Si(001), with two interfaces", "formula": "Al30N48O49Si118", "method": "A stack is periodic, with two abrupt interfaces on Si(001), and has no native oxide, interlayer, hydrogen or fixed charge. The insulator has just enough extra anions to take the electrons of the faces' cut bonds. The insulator was melted and quenched between the faces by the learned potential PET-MAD, with every mass set to 25 u, under restraints that keep the channel whole, its back bonds free of anions, the anions apart and the film unpolarised. Then r²SCAN relaxed it for up to about eight steps at one k-point, with the channel's inner planes held, and lined up the two sides by the potentials at their atoms. The insulator's edges are medians over 6 cells of the glass alone, which PET-MAD quenched and r²SCAN relaxed. They are from PBE0 with 1/ε∞ of exact exchange, in one snapshot of PET-MAD's zero-point and 300 K vibrations. The channel's edges are HSE06's at r²SCAN's lattice, with the valence edge raised as spin–orbit coupling raises r²SCAN's. The code is our DFT code, but for the channel's lattice and spin–orbit shift and the glass's ε∞, which are VASP's.", "check_against_measurements": {"summary": "This method failed its check, against internal photoemission from one group on 12 channels and photoemission from seven groups on silicon. Between channels, a change in the insulator's conduction edge over the channel's valence edge was 0.68 eV off (root mean square), where 0.5 was allowed and predicting no change gives 0.70. A change of insulator was 0.69 eV off for electrons, against 0.64, and 0.87 for holes, against 0.92. Without silica, both were about twice as far off as predicting no change. Against internal photoemission, the conduction edges of insulators other than silica lay 0.5 eV too low on silicon, on average, and 0.5 eV too high on germanium. Barriers for holes were 0.7 eV too high on average, and Al₂O₃'s and HfO₂'s on silicon 0.9 to 2.3 eV too high. Nine of the alloy channels weren't compared, SiGe among them. The channel's gap, which the barrier for electrons subtracts, is unchecked, as are the density, the permittivity and the bonds.", "properties": {}}, "caveats": ["The potential feels no long-range field, and it sets where the ions near the interface end up, and so the interface's dipole. Melting eight pairs again in r²SCAN moved their mean barriers by up to 0.7 eV, and the standard errors leave that out.", "A stack has a gap if r²SCAN gives it over 0.3 eV at its one k-point. The others are averaged in, and the mean is unsound if they are the majority.", "By our own rule, a cell is partly crystallised if its cations' strongest Bragg peak is over half a perfect crystal's. Glassy ones have 0.15 to 0.4 of it, and some lie between.", "The hybrid's gaps of these glasses can miss those of real films by about 2 eV either way. Silica's is 9.9 eV against a measured 8.9 (Afanas'ev and Stesmans, 2000)."], "against_photoemission": "This very pair wasn't compared. In the check's Si₀.₅₇Hf₀.₄₃O₁.₂₆N₀.₄₉ on Si, the insulator's conduction edge over the channel's valence edge is 0.38 eV above one group's measured value, and the barrier for holes is 0.60 eV above one group's measured value. Nitrogen moves the valence edge, and this design may miss by another amount.", "this_stack": {"electron_barrier_ev": 1.613, "hole_barrier_ev": 3.126, "r2scan_gap_at_one_k_point_ev": 0.067}, "mean_of_all_stacks": {"electron_barrier_ev": 1.445, "hole_barrier_ev": 3.295, "percent_with_a_gap": 50.0}, "partly_crystallised": false, "strongest_bragg_peak_of_the_cations": 0.186, "mean_atom_of_the_channel_faces": {"bonds_to_insulator_anions": 1.875, "bonds_to_insulator_cations": 0.312, "bonds_along_the_face": 0.0, "share_with_under_four_bonds": 0.125}, "largest_force_left_ev_angstrom": 0.043, "quench_ps": 13.8, "structure_from_learned_potential": {"lattice_angstrom": [[10.88, 0.0, 0.0], [0.0, 10.88, 0.0], [0.0, 0.0, 31.73]], "sites_fractional": [["Si", 0.0068, 0.0106, 0.4316], ["Si", 0.1926, 0.2175, 0.4197], ["Si", 0.9579, 0.4937, 0.4307], ["Si", 0.2739, 0.7605, 0.4309], ["Si", 0.4584, 0.9952, 0.4336], ["Si", 0.7583, 0.2514, 0.4248], ["Si", 0.5143, 0.5283, 0.4262], ["Si", 0.7191, 0.7325, 0.4247], ["Si", 0.1173, 0.3939, 0.3899], ["Si", 0.3606, 0.1273, 0.3857], ["Si", 0.1209, 0.8657, 0.3903], ["Si", 0.3773, 0.6329, 0.3826], ["Si", 0.6164, 0.3721, 0.3867], ["Si", 0.8753, 0.1162, 0.3839], ["Si", 0.6121, 0.8887, 0.3891], ["Si", 0.8631, 0.6279, 0.383], ["Si", 0.0016, 0.2508, 0.3442], ["Si", 0.2417, 0.9924, 0.344], ["Si", 0.9984, 0.7498, 0.3438], ["Si", 0.2508, 0.5016, 0.3437], ["Si", 0.4933, 0.2489, 0.3436], ["Si", 0.7459, 0.9963, 0.3431], ["Si", 0.5028, 0.7576, 0.3422], ["Si", 0.7437, 0.494, 0.3422], ["Si", 0.125, 0.125, 0.3], ["Si", 0.375, 0.375, 0.3], ["Si", 0.125, 0.625, 0.3], ["Si", 0.375, 0.875, 0.3], ["Si", 0.625, 0.125, 0.3], ["Si", 0.875, 0.375, 0.3], ["Si", 0.625, 0.625, 0.3], ["Si", 0.875, 0.875, 0.3], ["Si", 0.0, 0.0, 0.2572], ["Si", 0.25, 0.25, 0.2572], ["Si", 0.0, 0.5, 0.2572], ["Si", 0.25, 0.75, 0.2572], ["Si", 0.5, 0.0, 0.2572], ["Si", 0.75, 0.25, 0.2572], ["Si", 0.5, 0.5, 0.2572], ["Si", 0.75, 0.75, 0.2572], ["Si", 0.125, 0.375, 0.2143], ["Si", 0.375, 0.125, 0.2143], ["Si", 0.125, 0.875, 0.2143], ["Si", 0.375, 0.625, 0.2143], ["Si", 0.625, 0.375, 0.2143], ["Si", 0.875, 0.125, 0.2143], ["Si", 0.625, 0.875, 0.2143], ["Si", 0.875, 0.625, 0.2143], ["Si", 0.0, 0.25, 0.1714], ["Si", 0.25, 0.0, 0.1714], ["Si", 0.0, 0.75, 0.1714], ["Si", 0.25, 0.5, 0.1714], ["Si", 0.5, 0.25, 0.1714], ["Si", 0.75, 0.0, 0.1714], ["Si", 0.5, 0.75, 0.1714], ["Si", 0.75, 0.5, 0.1714], ["Si", 0.125, 0.125, 0.1286], ["Si", 0.375, 0.375, 0.1286], ["Si", 0.125, 0.625, 0.1286], ["Si", 0.375, 0.875, 0.1286], ["Si", 0.625, 0.125, 0.1286], ["Si", 0.875, 0.375, 0.1286], ["Si", 0.625, 0.625, 0.1286], ["Si", 0.875, 0.875, 0.1286], ["Si", 0.9944, 0.0043, 0.0879], ["Si", 0.2538, 0.2472, 0.0844], ["Si", 0.0101, 0.4945, 0.0818], ["Si", 0.2501, 0.7449, 0.0863], ["Si", 0.5065, 0.0005, 0.0874], ["Si", 0.7576, 0.2449, 0.0824], ["Si", 0.5069, 0.4956, 0.0867], ["Si", 0.7543, 0.7435, 0.0821], ["Si", 0.141, 0.3679, 0.0357], ["Si", 0.3907, 0.127, 0.0434], ["Si", 0.1155, 0.874, 0.0492], ["Si", 0.3824, 0.6198, 0.0455], ["Si", 0.6299, 0.3755, 0.0421], ["Si", 0.8937, 0.1234, 0.0373], ["Si", 0.6214, 0.877, 0.0423], ["Si", 0.8927, 0.6229, 0.0368], ["Si", 0.0738, 0.1977, 0.989], ["Si", 0.2613, 0.9788, 0.0117], ["Si", 0.9922, 0.7896, 0.9934], ["Si", 0.2858, 0.4947, 0.9952], ["Si", 0.4914, 0.2795, 0.9941], ["Si", 0.7674, 0.9808, 0.9987], ["Si", 0.4594, 0.7773, 0.0024], ["Si", 0.7706, 0.4816, 0.9974], ["N", 0.8201, 0.8563, 0.7027], ["Al", 0.3311, 0.5655, 0.4995], ["N", 0.5367, 0.4813, 0.8095], ["N", 0.1932, 0.7814, 0.7828], ["Al", 0.8252, 0.2486, 0.7398], ["N", 0.4231, 0.0073, 0.9428], ["N", 0.4129, 0.4257, 0.8775], ["O", 0.4932, 0.7521, 0.643], ["O", 0.7247, 0.4031, 0.525], ["Si", 0.619, 0.81, 0.5523], ["N", 0.1342, 0.963, 0.6216], ["O", 0.5602, 0.8959, 0.8788], ["N", 0.5332, 0.022, 0.8088], ["N", 0.2015, 0.0985, 0.9809], ["Al", 0.9792, 0.9024, 0.6357], ["N", 0.3897, 0.392, 0.9712], ["O", 0.2987, 0.0509, 0.7755], ["Si", 0.6181, 0.6571, 0.9367], ["O", 0.473, 0.0479, 0.4819], ["O", 0.9771, 0.7594, 0.5161], ["O", 0.5864, 0.924, 0.5936], ["O", 0.8526, 0.7483, 0.8667], ["Si", 0.9001, 0.5194, 0.7605], ["Al", 0.241, 0.7463, 0.8418], ["N", 0.7021, 0.5867, 0.969], ["O", 0.9199, 0.836, 0.7958], ["O", 0.7907, 0.7825, 0.4658], ["N", 0.2302, 0.1897, 0.6574], ["N", 0.6283, 0.6685, 0.5721], ["Al", 0.8105, 0.0553, 0.9108], ["Al", 0.6438, 0.2508, 0.5202], ["N", 0.1176, 0.6013, 0.5462], ["Si", 0.85, 0.7086, 0.6808], ["O", 0.0315, 0.1542, 0.85], ["N", 0.6719, 0.3241, 0.7427], ["N", 0.7729, 0.9964, 0.8521], ["Si", 0.3897, 0.401, 0.8251], ["Si", 0.661, 0.3979, 0.7891], ["Si", 0.7664, 0.9868, 0.6801], ["N", 0.3103, 0.835, 0.9887], ["N", 0.8312, 0.9846, 0.6301], ["N", 0.2372, 0.6847, 0.4764], ["N", 0.1526, 0.3456, 0.5856], ["Si", 0.0734, 0.8664, 0.7985], ["N", 0.291, 0.5085, 0.8037], ["Si", 0.1753, 0.0642, 0.7504], ["N", 0.2288, 0.9076, 0.5359], ["Al", 0.7363, 0.0086, 0.5819], ["O", 0.0199, 0.5652, 0.7876], ["Si", 0.2643, 0.2514, 0.6073], ["Al", 0.8764, 0.1438, 0.8374], ["O", 0.2813, 0.1204, 0.5811], ["O", 0.8358, 0.3652, 0.9751], ["Si", 0.6229, 0.2139, 0.7078], ["Al", 0.0393, 0.2866, 0.7799], ["Al", 0.1541, 0.7577, 0.5207], ["O", 0.6749, 0.2831, 0.8239], ["Al", 0.7197, 0.2796, 0.6097], ["N", 0.9584, 0.4972, 0.908], ["O", 0.0641, 0.0018, 0.7764], ["Si", 0.5075, 0.8948, 0.6367], ["O", 0.4974, 0.8264, 0.5245], ["O", 0.7404, 0.6502, 0.6533], ["Si", 0.13, 0.6724, 0.6546], ["Al", 0.4259, 0.603, 0.7908], ["O", 0.1807, 0.5645, 0.6244], ["Al", 0.5539, 0.1111, 0.9449], ["Al", 0.0028, 0.2703, 0.5738], ["N", 0.6155, 0.274, 0.6579], ["Si", 0.4559, 0.3948, 0.5645], ["Si", 0.2949, 0.0892, 0.9343], ["N", 0.3871, 0.976, 0.6586], ["N", 0.1437, 0.2173, 0.74], ["O", 0.8699, 0.5691, 0.5614], ["Al", 0.2976, 0.7697, 0.7373], ["Si", 0.1377, 0.5138, 0.8171], ["O", 0.6557, 0.3951, 0.8973], ["N", 0.7067, 0.0397, 0.9542], ["N", 0.7393, 0.2209, 0.4753], ["N", 0.2244, 0.5909, 0.9571], ["O", 0.8776, 0.2926, 0.606], ["Al", 0.4357, 0.1304, 0.7825], ["N", 0.1297, 0.6133, 0.8603], ["Si", 0.6067, 0.0159, 0.8539], ["Si", 0.4723, 0.9947, 0.7055], ["O", 0.4102, 0.6386, 0.738], ["N", 0.1908, 0.041, 0.8997], ["Si", 0.7971, 0.8435, 0.8321], ["Al", 0.5968, 0.6345, 0.6287], ["O", 0.7851, 0.486, 0.7931], ["Al", 0.8494, 0.3635, 0.4917], ["Al", 0.0911, 0.9051, 0.9034], ["Al", 0.5609, 0.4977, 0.8705], ["O", 0.8712, 0.8758, 0.9846], ["O", 0.3947, 0.2681, 0.8051], ["O", 0.4378, 0.4935, 0.4681], ["O", 0.8999, 0.1978, 0.7859], ["Al", 0.8085, 0.7833, 0.7546], ["O", 0.6904, 0.1635, 0.569], ["O", 0.9601, 0.2719, 0.5191], ["N", 0.1022, 0.1324, 0.4512], ["N", 0.6889, 0.8043, 0.7951], ["O", 0.4159, 0.7475, 0.8172], ["O", 0.607, 0.6396, 0.887], ["O", 0.6024, 0.9548, 0.6757], ["Al", 0.1264, 0.5187, 0.9132], ["N", 0.0812, 0.7938, 0.9469], ["O", 0.1851, 0.9876, 0.7053], ["N", 0.9444, 0.5146, 0.4832], ["O", 0.2941, 0.7883, 0.9015], ["O", 0.8699, 0.3647, 0.432], ["N", 0.9408, 0.982, 0.4808], ["N", 0.7548, 0.8919, 0.5399], ["N", 0.6045, 0.4281, 0.5945], ["N", 0.5087, 0.7504, 0.9524], ["Al", 0.905, 0.3462, 0.9254], ["Al", 0.4449, 0.8639, 0.9157], ["O", 0.6241, 0.6247, 0.4404], ["Al", 0.3816, 0.9198, 0.5041], ["N", 0.9899, 0.7375, 0.6519], ["O", 0.9642, 0.0075, 0.9096], ["O", 0.4874, 0.517, 0.6615], ["Al", 0.7144, 0.5293, 0.5604], ["N", 0.3439, 0.5021, 0.5527], ["O", 0.9401, 0.3796, 0.7414], ["O", 0.5916, 0.1454, 0.8852], ["Si", 0.2343, 0.0248, 0.6581], ["Si", 0.5202, 0.382, 0.6389], ["Si", 0.3418, 0.36, 0.919], ["N", 0.7592, 0.1232, 0.7069], ["N", 0.0253, 0.2286, 0.9391], ["O", 0.0973, 0.3712, 0.8201], ["O", 0.4414, 0.8797, 0.7385], ["N", 0.24, 0.6936, 0.6887], ["N", 0.3974, 0.3298, 0.6105], ["N", 0.4932, 0.1355, 0.7253], ["Si", 0.2204, 0.2794, 0.7002], ["Si", 0.1966, 0.4996, 0.5765], ["N", 0.8233, 0.2197, 0.8885], ["O", 0.1012, 0.8572, 0.8498], ["N", 0.3594, 0.8806, 0.4469], ["Al", 0.0107, 0.1249, 0.5017], ["Al", 0.5246, 0.8592, 0.7942], ["Si", 0.1775, 0.0132, 0.571], ["Si", 0.9718, 0.6002, 0.527], ["Si", 0.6828, 0.2688, 0.8749], ["Al", 0.3516, 0.5608, 0.6926], ["O", 0.276, 0.4128, 0.6992], ["O", 0.0577, 0.1011, 0.5557], ["O", 0.4935, 0.2999, 0.5285], ["O", 0.1982, 0.3795, 0.9126], ["Al", 0.9541, 0.6269, 0.8745], ["N", 0.8625, 0.6366, 0.7288], ["Si", 0.861, 0.8616, 0.5016], ["Si", 0.0638, 0.1316, 0.899], ["Si", 0.232, 0.7453, 0.9513], ["O", 0.3611, 0.2133, 0.9164]]}, "structure_after_r2scan": {"lattice_angstrom": [[10.88, 0.0, 0.0], [0.0, 10.88, 0.0], [0.0, 0.0, 31.73]], "sites_fractional": [["Si", 0.0045, 0.012, 0.432], ["Si", 0.1903, 0.219, 0.4198], ["Si", 0.9553, 0.4957, 0.4313], ["Si", 0.2725, 0.762, 0.4317], ["Si", 0.4561, 0.9972, 0.4339], ["Si", 0.7574, 0.2541, 0.4253], ["Si", 0.5134, 0.5302, 0.4263], ["Si", 0.7177, 0.7345, 0.4251], ["Si", 0.1164, 0.3975, 0.3906], ["Si", 0.3583, 0.1279, 0.3854], ["Si", 0.1189, 0.8664, 0.391], ["Si", 0.3752, 0.6342, 0.383], ["Si", 0.6146, 0.3732, 0.387], ["Si", 0.8733, 0.1179, 0.3842], ["Si", 0.6111, 0.8914, 0.39], ["Si", 0.8618, 0.6302, 0.3834], ["Si", 0.002, 0.2506, 0.3446], ["Si", 0.2409, 0.9915, 0.3439], ["Si", 0.9984, 0.7499, 0.3437], ["Si", 0.2509, 0.5017, 0.3436], ["Si", 0.4932, 0.2487, 0.3435], ["Si", 0.7456, 0.9963, 0.3431], ["Si", 0.5031, 0.758, 0.3427], ["Si", 0.7437, 0.4942, 0.3426], ["Si", 0.125, 0.125, 0.3], ["Si", 0.375, 0.375, 0.3], ["Si", 0.125, 0.625, 0.3], ["Si", 0.375, 0.875, 0.3], ["Si", 0.625, 0.125, 0.3], ["Si", 0.875, 0.375, 0.3], ["Si", 0.625, 0.625, 0.3], ["Si", 0.875, 0.875, 0.3], ["Si", 0.0, 0.0, 0.2572], ["Si", 0.25, 0.25, 0.2572], ["Si", 0.0, 0.5, 0.2572], ["Si", 0.25, 0.75, 0.2572], ["Si", 0.5, 0.0, 0.2572], ["Si", 0.75, 0.25, 0.2572], ["Si", 0.5, 0.5, 0.2572], ["Si", 0.75, 0.75, 0.2572], ["Si", 0.125, 0.375, 0.2143], ["Si", 0.375, 0.125, 0.2143], ["Si", 0.125, 0.875, 0.2143], ["Si", 0.375, 0.625, 0.2143], ["Si", 0.625, 0.375, 0.2143], ["Si", 0.875, 0.125, 0.2143], ["Si", 0.625, 0.875, 0.2143], ["Si", 0.875, 0.625, 0.2143], ["Si", 0.0, 0.25, 0.1714], ["Si", 0.25, 0.0, 0.1714], ["Si", 0.0, 0.75, 0.1714], ["Si", 0.25, 0.5, 0.1714], ["Si", 0.5, 0.25, 0.1714], ["Si", 0.75, 0.0, 0.1714], ["Si", 0.5, 0.75, 0.1714], ["Si", 0.75, 0.5, 0.1714], ["Si", 0.125, 0.125, 0.1286], ["Si", 0.375, 0.375, 0.1286], ["Si", 0.125, 0.625, 0.1286], ["Si", 0.375, 0.875, 0.1286], ["Si", 0.625, 0.125, 0.1286], ["Si", 0.875, 0.375, 0.1286], ["Si", 0.625, 0.625, 0.1286], ["Si", 0.875, 0.875, 0.1286], ["Si", 0.9958, 0.0031, 0.0878], ["Si", 0.2547, 0.2459, 0.0848], ["Si", 0.0107, 0.4933, 0.0821], ["Si", 0.2512, 0.7432, 0.0867], ["Si", 0.5083, 0.9983, 0.0873], ["Si", 0.759, 0.2441, 0.0827], ["Si", 0.5078, 0.4948, 0.087], ["Si", 0.7558, 0.7427, 0.0826], ["Si", 0.1425, 0.369, 0.036], ["Si", 0.3919, 0.1277, 0.0441], ["Si", 0.1175, 0.872, 0.0496], ["Si", 0.3832, 0.6189, 0.0456], ["Si", 0.6297, 0.3737, 0.0429], ["Si", 0.8944, 0.1234, 0.0374], ["Si", 0.6233, 0.8747, 0.0423], ["Si", 0.8934, 0.6225, 0.0375], ["Si", 0.0755, 0.1983, 0.9901], ["Si", 0.2634, 0.9779, 0.0123], ["Si", 0.9932, 0.7885, 0.9942], ["Si", 0.2871, 0.4938, 0.9955], ["Si", 0.4918, 0.2781, 0.9954], ["Si", 0.7701, 0.9796, 0.9996], ["Si", 0.4602, 0.7753, 0.0029], ["Si", 0.7704, 0.481, 0.9986], ["N", 0.8186, 0.8576, 0.7036], ["Al", 0.3308, 0.5678, 0.4997], ["N", 0.5393, 0.4833, 0.8102], ["N", 0.1945, 0.7838, 0.784], ["Al", 0.8251, 0.249, 0.7407], ["N", 0.4248, 0.007, 0.944], ["N", 0.4173, 0.426, 0.8783], ["O", 0.4912, 0.7556, 0.6439], ["O", 0.7219, 0.4054, 0.5258], ["Si", 0.6169, 0.8124, 0.5529], ["N", 0.1333, 0.9649, 0.6224], ["O", 0.5608, 0.8977, 0.8793], ["N", 0.5358, 0.0237, 0.8095], ["N", 0.2058, 0.1015, 0.9826], ["Al", 0.9778, 0.9048, 0.6365], ["N", 0.3898, 0.3896, 0.9718], ["O", 0.2997, 0.0523, 0.7764], ["Si", 0.6188, 0.6566, 0.9376], ["O", 0.4691, 0.0506, 0.4822], ["O", 0.9747, 0.7622, 0.517], ["O", 0.585, 0.9266, 0.5945], ["O", 0.8544, 0.7497, 0.8677], ["Si", 0.9035, 0.52, 0.7601], ["Al", 0.2408, 0.7483, 0.8426], ["N", 0.6995, 0.5875, 0.9713], ["O", 0.9209, 0.8355, 0.7962], ["O", 0.7882, 0.7813, 0.4672], ["N", 0.2288, 0.1921, 0.6584], ["N", 0.6244, 0.6707, 0.5727], ["Al", 0.8119, 0.0557, 0.9117], ["Al", 0.6407, 0.253, 0.5205], ["N", 0.1135, 0.6037, 0.5473], ["Si", 0.8493, 0.7105, 0.6812], ["O", 0.034, 0.1553, 0.851], ["N", 0.6724, 0.3252, 0.7438], ["N", 0.7747, 0.9971, 0.8527], ["Si", 0.3924, 0.4021, 0.8261], ["Si", 0.6641, 0.4004, 0.79], ["Si", 0.7655, 0.9885, 0.6809], ["N", 0.3108, 0.8333, 0.9894], ["N", 0.8295, 0.9869, 0.6309], ["N", 0.2357, 0.6871, 0.4775], ["N", 0.1504, 0.3478, 0.5863], ["Si", 0.0742, 0.8676, 0.7994], ["N", 0.2934, 0.5087, 0.8047], ["Si", 0.176, 0.0657, 0.7515], ["N", 0.2264, 0.9098, 0.5363], ["Al", 0.7346, 0.0114, 0.5827], ["O", 0.0275, 0.5652, 0.7849], ["Si", 0.2618, 0.2542, 0.6081], ["Al", 0.8792, 0.1439, 0.8384], ["O", 0.2786, 0.1235, 0.5818], ["O", 0.8362, 0.3655, 0.9759], ["Si", 0.622, 0.2165, 0.7085], ["Al", 0.0397, 0.2871, 0.7814], ["Al", 0.1516, 0.7595, 0.5216], ["O", 0.679, 0.2871, 0.8252], ["Al", 0.7175, 0.2827, 0.6101], ["N", 0.9609, 0.4978, 0.9091], ["O", 0.0644, 0.003, 0.7773], ["Si", 0.506, 0.8982, 0.6376], ["O", 0.4953, 0.8304, 0.5254], ["O", 0.7384, 0.6535, 0.6539], ["Si", 0.1302, 0.6751, 0.6553], ["Al", 0.4275, 0.6045, 0.7917], ["O", 0.1819, 0.5678, 0.625], ["Al", 0.5563, 0.1103, 0.9465], ["Al", 0.0006, 0.272, 0.5743], ["N", 0.6146, 0.2782, 0.6588], ["Si", 0.4532, 0.3965, 0.5651], ["Si", 0.2978, 0.0902, 0.9351], ["N", 0.3861, 0.9797, 0.6594], ["N", 0.1447, 0.2189, 0.7415], ["O", 0.8655, 0.5735, 0.562], ["Al", 0.2986, 0.7716, 0.7386], ["Si", 0.1396, 0.5155, 0.8171], ["O", 0.6583, 0.3953, 0.8989], ["N", 0.7082, 0.0381, 0.955], ["N", 0.7371, 0.2236, 0.4759], ["N", 0.2273, 0.5891, 0.9569], ["O", 0.8753, 0.2949, 0.6066], ["Al", 0.4368, 0.1315, 0.7837], ["N", 0.1294, 0.6144, 0.8604], ["Si", 0.6089, 0.0175, 0.8546], ["Si", 0.4707, 0.9977, 0.7065], ["O", 0.41, 0.6397, 0.7388], ["N", 0.1917, 0.0406, 0.9015], ["Si", 0.7981, 0.8437, 0.8329], ["Al", 0.5948, 0.6392, 0.6294], ["O", 0.7894, 0.4876, 0.7932], ["Al", 0.8467, 0.3651, 0.4925], ["Al", 0.0917, 0.905, 0.9045], ["Al", 0.5653, 0.4976, 0.8712], ["O", 0.872, 0.8735, 0.9853], ["O", 0.3978, 0.2697, 0.8059], ["O", 0.4364, 0.4954, 0.4682], ["O", 0.9001, 0.1984, 0.7867], ["Al", 0.8085, 0.7828, 0.7554], ["O", 0.6874, 0.1661, 0.5697], ["O", 0.9584, 0.2743, 0.5198], ["N", 0.0981, 0.1349, 0.4512], ["N", 0.6902, 0.8043, 0.7961], ["O", 0.4167, 0.7493, 0.8178], ["O", 0.6124, 0.6391, 0.8879], ["O", 0.6012, 0.9581, 0.6763], ["Al", 0.1291, 0.5168, 0.9131], ["N", 0.0815, 0.7918, 0.9476], ["O", 0.1839, 0.9905, 0.7062], ["N", 0.9408, 0.5174, 0.4839], ["O", 0.2941, 0.789, 0.9019], ["O", 0.8685, 0.3662, 0.4329], ["N", 0.9382, 0.9837, 0.4811], ["N", 0.7531, 0.894, 0.5408], ["N", 0.6012, 0.4295, 0.5948], ["N", 0.5094, 0.7502, 0.9526], ["Al", 0.9079, 0.347, 0.9266], ["Al", 0.446, 0.864, 0.9162], ["O", 0.6225, 0.6267, 0.4408], ["Al", 0.3792, 0.9218, 0.5044], ["N", 0.9893, 0.7397, 0.6524], ["O", 0.9653, 0.0082, 0.9106], ["O", 0.4863, 0.5203, 0.662], ["Al", 0.7107, 0.5323, 0.5607], ["N", 0.3406, 0.5033, 0.5528], ["O", 0.9404, 0.3787, 0.7414], ["O", 0.5951, 0.1459, 0.886], ["Si", 0.2329, 0.0276, 0.6589], ["Si", 0.5183, 0.3848, 0.6394], ["Si", 0.3448, 0.3591, 0.9193], ["N", 0.7576, 0.1251, 0.7076], ["N", 0.0283, 0.2293, 0.9401], ["O", 0.096, 0.3742, 0.8212], ["O", 0.4422, 0.8816, 0.7392], ["N", 0.2391, 0.6968, 0.6898], ["N", 0.395, 0.3324, 0.6113], ["N", 0.4922, 0.1385, 0.726], ["Si", 0.2199, 0.2819, 0.7014], ["Si", 0.1942, 0.5018, 0.577], ["N", 0.8262, 0.2198, 0.8895], ["O", 0.1006, 0.8594, 0.8507], ["N", 0.3596, 0.8813, 0.4469], ["Al", 0.0078, 0.1269, 0.5021], ["Al", 0.5265, 0.8607, 0.7956], ["Si", 0.1759, 0.0154, 0.5717], ["Si", 0.9681, 0.6029, 0.5277], ["Si", 0.6863, 0.2699, 0.8762], ["Al", 0.3508, 0.564, 0.6933], ["O", 0.2759, 0.4155, 0.6999], ["O", 0.0549, 0.1024, 0.5564], ["O", 0.4903, 0.3016, 0.5291], ["O", 0.2016, 0.3785, 0.9118], ["Al", 0.9563, 0.6297, 0.8769], ["N", 0.8621, 0.6373, 0.7289], ["Si", 0.8586, 0.8637, 0.5021], ["Si", 0.0656, 0.1315, 0.9001], ["Si", 0.2327, 0.7438, 0.9518], ["O", 0.3637, 0.2125, 0.9162]]}, "definitions": "The barrier for holes is the channel's valence edge less the insulator's, and that for electrons is the insulator's conduction edge less the channel's. By our own rule, the glass's valence edge passes over one filled level for every 20 anions, which in oxides usually puts it 0.2 to 0.7 eV under the highest, and with nitrogen can put it further. Its conduction edge passes over up to as many empty levels that are spread over fewer than ten atoms.", "run_times": ["r²SCAN and HSE06 on the channel's crystal in our DFT code (8 atoms): 26 s on 16 vCPUs (Intel Xeon).", "melt, quench and vibrations of the glass with PET-MAD, 6 runs (125 atoms): 3,149 to 3,242 s each on 4 vCPUs (AMD EPYC).", "r²SCAN relaxation of the glass in our DFT code, 6 runs (125 atoms): 119 to 479 s each on 16 vCPUs (AMD EPYC).", "levels of the glass in our DFT code, once with HSE06 and twice with dielectric-dependent PBE0, 6 runs (125 atoms): 176 to 347 s each on 16 vCPUs (AMD EPYC, Intel Xeon).", "melt and quench of the insulator on the channel with PET-MAD, 10 runs (245 atoms): 767 to 2,510 s each on 16 vCPUs (AMD EPYC, Intel Xeon).", "r²SCAN relaxation of the stack in our DFT code, 10 runs (245 atoms): 85 to 285 s each on 16 vCPUs (AMD EPYC, Intel Xeon)."]}